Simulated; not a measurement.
{"formula": "KTl2BiCl6", "space_group": "R3", "property": "refractive index and optical absorption", "method": {"name": "r²SCAN+rVV10 by independent particles, moved to HSE06's gap, without excitons, local fields, phonons or spin–orbit coupling", "program": "dft", "known_error": "In our tests on 54 crystals with direct gaps over 1.2 eV, it missed the refractive index measured below the gap by 3% on average, while Abbe numbers were about a quarter too high, and absorption near the edge was often only half the measured."}, "notes": ["If p, d or f levels of Tl and Bi form a band edge, spin–orbit coupling mixes them, which can brighten a weak or forbidden transition, though not one that parity forbids, and can shrink the spread between polarisations.", "The onsets share the error of HSE06's gap. In our tests on ten halides of Tl or Pb, HSE06 without spin–orbit coupling missed the measured gap by 0.3 eV on average, either way.", "In our tests on five halides of Tl or Pb, HSE06's gap with the coupling was 0.4 to 1.0 eV narrower than the measured one.", "Coordinates of k are in the reciprocal axes of the conventional cell.", "The remaining notes are on the crystal's structure and ground state.", "Without spin–orbit coupling, the gap in r²SCAN+rVV10 of a compound of Pb, Bi or Po can be far wider than the real one, as it is in PbTe and Bi₂Te₃.", "With spin–orbit coupling a gap in r²SCAN+rVV10 is usually too narrow, so it needn't be nearer the real one than the gap without."], "caution": "Some of these results are doubtful; see the notes after them.", "structure": {"cell": {"a": 7.889, "c": 17.898}, "sites": [["K", "3a", 0, 0, 0], ["Tl", "3a", 0, 0, 0.231], ["Tl", "3a", 0, 0, 0.743], ["Bi", "3a", 0, 0, 0.5118], ["Cl", "9b", 0.027, 0.7484, 0.6067], ["Cl", "9b", 0.0701, 0.3384, 0.1034]], "relaxed_in": "r²SCAN+rVV10", "starting_structure": "a calculated one from the Alexandria database"}, "values": {"refractive_index_at_long_wavelengths": 1.92, "electronic_permittivity": 3.67, "refractive_index_at_589_nm": 1.97, "refractive_index_at_589_nm_by_polarisation": {"across c": 1.98, "along c": 1.95}, "birefringence_at_long_wavelengths": 0.03, "birefringence_at_589_nm": 0.033, "abbe_number": 22, "onset_of_direct_absorption_at_1_per_μm_eV": 4.6, "onset_above_band_gap_eV": 0.12, "onset_of_direct_absorption_at_10_per_μm_eV": 4.96, "direct_absorption_at_589_nm_per_μm": 0, "efficiency_of_an_ideal_solar_cell_0.5_μm_thick_by_direct_absorption_percent": 0.0}, "ground_state": {"method": "r²SCAN+rVV10", "program": "dft", "energy_above_hull_meV_per_atom": 50, "magnetic_order": "none"}, "notes_on_the_results": {"notes": ["Every transition is moved up by 0.55 eV, which makes the least direct gap 4.48 eV, as in HSE06. That is also its band gap.", "The transition across r²SCAN+rVV10's least direct gap, at the zone-boundary point k = (0, 0, 1.5), is weak: its Kane energy 2|p|²/m is 0.35 eV, as a mean over polarisations (0.00 across c and 1.1 along c). The first transition at that point whose mean Kane energy is 1 eV or more lies 0.94 eV higher.", "Some polarisation reaches 1 per μm at 4.50 eV, and at 4.75 eV all of them do, a spread of 0.25 eV. By axis, it is first reached at 4.75 eV across c and 4.50 eV along c.", "Up to 11 eV, the mean ε₂, smoothed by 0.1 eV, has peaks of 8.7 at 6.6 eV, 1.5 at 9.3 eV and 3.0 at 10.6 eV.", "Spin–orbit coupling, which is left out, narrows the least direct gap by 0.76 eV, and may move the onsets by as much.", "The remaining notes are on the crystal's structure and ground state.", "The crystal's relaxation moved far from the starting structure."]}, "run_times": {"this_property": ["HSE06 single point with band energies (10 atoms, 3×3×3 k-mesh, bands at 3 k-points): 23 s on 16 vCPUs (Intel Xeon).", "r²SCAN+rVV10 single point with independent-particle optics (10 atoms, 4×4×4 k-mesh, 102 bands, k·p interpolation between the k-points): 81 s on 4 vCPUs (Intel Xeon).", "r²SCAN+rVV10 single point with independent-particle optics (10 atoms, 4×4×4 k-mesh, 1 k-point for the optics, 27 empty bands): 54 s on 4 vCPUs (Intel Xeon).", "Together these used 15 vCPU-minutes."]}}